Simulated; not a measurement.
{"formula": "MnNi3", "space_group": "Pmmn", "property": "orbital make-up of the electronic states", "method": {"name": "r²SCAN, with Löwdin's projections of the states", "program": "our DFT code", "known_error": "In our tests on 61 crystals, our DFT code and VASP agreed within 0.05 eV on a centre and 1 point on a share nine times in ten, but another choice of orbitals often changes a share by 10 to 60% of itself, and typically moves a centre by 0.1 eV, or by 0.3 for an early metal's d and 0.7 for a metal's p."}, "notes": ["Our DFT code projects the states on free atoms' orbitals, made orthogonal by Löwdin's method, and our own script averages over energy, so counts and shares are approximate.", "A shell's centre is the mean energy of the middle 80% of its filled states, over all its element's atoms, and its marks are the means around their 10% and 90% points. Its count includes its share of the bonds, so a formally empty shell has one too.", "Energies are from the Fermi level, and states are counted down to −12 eV. A shell may have gaps between its marks, so its centre is a mean and needn't be a level. Weight in a distant band can pull a mark far out, and the centre too.", "Densities of states are of both spins, and are converged to about 5%, except beside narrow peaks and in dips. Those at the Fermi level are averaged over about 0.1 eV, so beside a steep edge they take in its tail.", "The rest of the states lies in shells that aren't named, such as most elements' outer s, or in no orbital, as between the atoms. Most metals' empty p shells aren't projected on, so their neighbours' counts and shares take in part of that weight.", "The remaining notes are on the crystal's structure and ground state.", "r²SCAN can give a metal moments that are too large, or that the real one lacks, and can choose the wrong order."], "values": {"filled_shells": {"Mn 3d": {"electrons_per_atom": 5.7, "centre_eV": -2.55, "lower_mark_eV": -4.6, "upper_mark_eV": -0.7}, "Ni 3d": {"electrons_per_atom": 8.8, "centre_eV": -2.18, "lower_mark_eV": -4.1, "upper_mark_eV": -0.7}}, "states_at_the_fermi_level_per_eV_per_atom": 0.74, "mean_states_per_eV_per_atom_in_ranges_from_the_fermi_level": {"−1.5 to 0 eV": 1.9, "−0.3 to 0 eV": 0.8, "0 to 0.3 eV": 0.87, "0 to 1.5 eV": 0.54}, "shares_at_the_fermi_level_percent": {"Ni 3d": 70, "Mn 3d": 13, "the rest": 17}, "states_at_the_fermi_level_per_eV_per_atom_of_its_element": {"Mn 3d": 0.38, "Ni 3d": 0.69}}, "structure": {"origin_choice": 2, "cell": {"a": 4.087, "b": 5.049, "c": 4.361}, "sites": [["Mn", "2a", 0.25, 0.25, 0.1646], ["Ni", "2b", 0.25, 0.75, 0.1842], ["Ni", "4e", 0.25, 0.0017, 0.6666]], "relaxed_in": "r²SCAN", "starting_structure": "a calculated one from the Alexandria database"}, "ground_state": {"method": "r²SCAN", "program": "our DFT code", "energy_above_hull_meV_per_atom": 72, "magnetic_order": "ferromagnetic"}, "notes_on_the_results": {"notes": ["Within 1.5 eV of the Fermi level the density of states, per eV and atom and averaged over about 0.1 eV, is highest (2.93) at −0.80 eV. Within 1.5 eV of the Fermi level it is lowest (0.37) at +0.70 eV.", "The remaining notes are on the crystal's structure and ground state.", "The crystal lies 72 meV per atom above another structure of this formula, a measured one (COD 1523338) in space group Pm-3m."]}, "run_times": {"this_property": ["Our DFT code, r²SCAN single point with density of states (8 atoms, 504 k-points, 3,120-point k-mesh for the density of states, spin-polarised): 58 s on 16 vCPUs (AMD EPYC)."]}}